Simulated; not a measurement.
{"formula": "La6CoPd3", "space_group": "P2_1/c", "property": "plasma frequency and Fermi velocity", "method": {"name": "r²SCAN", "program": "The DFT code and BoltzTraP2 26.3.1", "known_error": "In our tests on 28 metals, its plasma frequencies missed the measured ones by 13% in the median and were mostly too high, most of all in the magnets Fe and FeSn, at 1.7 and 2.6 times the measured."}, "notes": ["BoltzTraP2 interpolated the bands from 1962 irreducible k-points. The sums over the Fermi surface are at 300 K, without spin–orbit coupling. The plasma frequency is Drude's, unscreened. All electrons are taken to have one mean free path λ, which isn't calculated. Correlations that make electrons heavier are left out.", "The remaining notes are on the crystal's structure and ground state.", "r²SCAN puts the magnetic metals Cr, Fe and Co too low in energy beside many of their compounds, so one that has been made can seem unstable, most of all where that element is among its competing phases."], "values": {"plasma_frequency_eV": 1.6, "rms_fermi_velocity_1e5_m_per_s": 1.76, "resistivity_times_mean_free_path_1e-16_ohm_m2": 36.8, "lowest_plasma_frequency_eV": 1.55, "highest_plasma_frequency_eV": 1.64, "resistivity_times_mean_free_path_along_best_axis_1e-16_ohm_m2": 35.5, "resistivity_times_mean_free_path_along_worst_axis_1e-16_ohm_m2": 38.4}, "structure": {"cell": {"a": 7.025, "b": 7.699, "c": 12.848, "beta": 122.3}, "sites": [["La", "4e", 0.0891, 0.1914, 0.4206], ["La", "4e", 0.2358, 0.6678, 0.4305], ["La", "4e", 0.3984, 0.0572, 0.2448], ["Co", "2a", 0, 0, 0], ["Pd", "2d", 0.5, 0, 0.5], ["Pd", "4e", 0.2011, 0.1049, 0.7488]], "relaxed_in": "r²SCAN", "starting_structure": "a calculated one from the Alexandria database"}, "ground_state": {"method": "r²SCAN", "program": "dft", "energy_above_hull_meV_per_atom": 68, "magnetic_order": "none"}, "notes_on_the_results": {"notes": ["The plasma frequency is 1.64 eV at 16° from the normal to the bc plane, 1.59 along b and 1.55 at 16° from c, with a root mean square of 1.60. On their own k-mesh, these sums have 0.93 states per eV and atom at the Fermi level.", "The resistivity times λ is 35.5 × 10⁻¹⁶ Ω m² at 10° from the normal to the bc plane, 36.6 along b and 38.4 at 10° from c, with a harmonic mean of 36.8."]}, "run_times": {"this_property": ["r²SCAN single point with band energies, 12 runs (20 atoms, 90 k-points): from 63 s (bands at 44 k-points) to 4.4 min (bands at 654 k-points) on 16 vCPUs, summing to 27 min.", "BoltzTraP2, band interpolation and Boltzmann transport, 5 runs (20 atoms, 12 bands): from 3 s (44 irreducible k-points) to 23 s (1,962 irreducible k-points) on 4 vCPUs (AMD EPYC), summing to 38 s.", "Together these used 7.2 vCPU-hours."]}}